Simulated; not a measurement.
{"title": "A matched pair for the selective deposition of Ru: Ru(EtCp)(dmpd), with AcOH as the inhibitor, on Ru(0001) and on SiO₂", "precursor": "Ru(EtCp)(dmpd) [(2,4-dimethylpentadienyl)(ethylcyclopentadienyl)ruthenium]", "inhibitor": "AcOH [acetic acid]", "co-reactant": "H₂ [hydrogen]", "series": ["Selective deposition: each precursor, after AcOH [acetic acid], on two surfaces. The first is bare Ru(0001), and the second is amorphous SiO₂ with 4.1 OH per nm²", "Selective deposition: Ru(EtCp)(dmpd) [(2,4-dimethylpentadienyl)(ethylcyclopentadienyl)ruthenium], after each inhibitor, on two surfaces. The first is bare Ru(0001), and the second is amorphous SiO₂ with 4.1 OH per nm²"], "method": "Plane-wave PAW DFT, on periodic slabs. Learned potentials quenched any glass and proposed the poses and paths, and r²SCAN+rVV10 refined the lowest, so it gives the structures, bond lengths and charges. The other functionals' energies are single points on those structures, with hybrids only where the slab has a gap. A lower pose or path may exist, and only a few sorts of first reaction were searched. On a layer those were up to three sorts at what is left of the surface, and one attack on the inhibitor.", "known_errors": "Such calculations failed our test of whether they predict a measured selectivity. A kinetic rule, which we fixed beforehand, turned their energies into a call of growth on one surface, on the other, or with no selectivity. It was right for 22 of 50 published cases (44%), where always saying “no selectivity” is right for 25. Of the 25 selective cases it got 6 and had 3 backwards, and it called 9 of the other 25 selective. Where all the functionals agreed it was right for 19 of 38. On 24 further cases it got 11, as does that same guess. This tests the slabs, the energies and that rule together, and says nothing of any one energy's accuracy. The simpler comparisons of rates that are given here weren't tested themselves, and neither they nor the methods' agreement should be read as a forecast of whether or where a film grows. Each surface is one small, ideal patch, which is taken to stay as it is. A rate is that of the most reactive site that was found, however scarce, so a face with few such sites can seem as reactive as one with many. Steps, grain boundaries, dirt, later reactions, the precursor's decomposition in the gas and the growth of nuclei are left out, so a ratio of first steps' rates isn't a film's selectivity. This method's transition states missed our check against measurements: r²SCAN+rVV10 put 18 of 19, mostly of small molecules on silicon and metals, lower against the gas than experiments do, and was off by 0.38 eV on average (76% of their mean size, or 3.7 decades in a rate at 250 °C), and rev-vdW-DF2 by 0.30 eV (59%). A second check judged r²SCAN+rVV10's mean errors by pass marks that we fixed beforehand. Its measurements are mostly of small molecules, and its desorptions mostly of weakly bound ones, near 200 K. The 55 free-energy barriers to desorption from metals were 22% off, mostly too high, which passes, but is no better than guessing one value for all (rev-vdW-DF2 was 30% off, mostly too low, and misses). Without Au and Ag r²SCAN+rVV10's error is 32%, which would miss. The 31 on bare oxides and graphite were 18% off, which passes (rev-vdW-DF2 was 29% off, and misses). The 20 prefactors of desorption were 1.5 decades off, mostly too high, which only just passes, but is no better than guessing one value for all. The 16 free-energy barriers to a first reaction on metals were 26% off, mostly too low, which misses (rev-vdW-DF2 was 26% off, mostly too low, and misses). The 14 free-energy barriers to a layer's decomposition on metals were 51% off, mostly too high, which misses, and is no better than guessing one value for all (rev-vdW-DF2 was 50% off, and misses). The worst was four times too high, in a perfect layer that left its fragments no free site, and 3 more layers gave no value. The 10 chances that a precursor reacts at a collision were 4.2 decades off, too high in 8, which misses, and is no better than guessing one value for all (rev-vdW-DF2 was 4.0 decades off, too high in 8, and misses). About half of those references are our estimates from the dose that saturates a face, whereas the calculation is for its best site. The 12 chances that H₂ or CH₄ reacts at a collision with a metal were 1.6 decades off, too high in 12, which passes (rev-vdW-DF2 was 1.0 decades off, too high in 10, and passes). The 43 full layers' densities were 27% off, which misses. On metals the outcome was right for 42 of 43 molecules that react on heating, and 18 of 27 that leave whole, which misses. Another 5 of its slowest cases hadn't ended. No rate was checked for a precursor of Mo, Ru or Hf, on a native oxide, or for any precursor on a layer. The SiO₂ slab isn't in its lowest form. The values here count from the slab as it was prepared, unless they say otherwise.", "definitions": "Energies are electronic ones, in eV, with no zero-point term. A binding energy, a top and a reaction energy count from the surface and the molecule apart, and are negative where they lie lower. A reaction's top is its highest saddle, or what stands in for one, and its products may lie higher still. Its barrier is that top above the whole molecule's bound state, as it's given. No barrier was searched between that state and the gas or a path's start, so the desorption barrier is taken as the binding's size. A reaction's values are those of the site where its path was followed, and its product may lie lower at another. A table of the fastest reaction's rates takes each method's own fastest at each temperature. But on a layer each reaction's way in from the gas was followed too, and gives the top where it's the harder step. A layer's loss counts from the intact layer, with any co-reactant apart. It's that of one of the better-held molecules, so a weaker one may go sooner, and the last ones later. A method that has no value for it is given r²SCAN+rVV10's in the fates. Those and the uptakes are a freshly dosed layer's, before any co-reactant. A star marks what is bound to the surface, and ·H a molecule or ligand that has taken up a hydrogen.", "rates": {"about": "Rates are by transition-state theory, from each named method's energies on r²SCAN+rVV10's structures, with a value for each temperature. The spread is the range of the methods' logarithms. rev-vdW-DF2 and optB88-vdW are close kin, so their agreement shows little. Gases are ideal, with their translation, rigid rotation, symmetry number and spin. Calculated vibrations are r²SCAN+rVV10's harmonic ones, of the whole molecule and of the surface's light atoms that it engages. A small imaginary one counts as real, and any under 50 cm⁻¹ is raised to that. Estimated vibrations come from a rule of ours, which turns a gas's rigid motions into soft vibrations and is fitted to calculated ones, so their prefactors are only typical ones. On 919 calculated states, most of them outside that fit, it misses the free energy's thermal part by 12% on average (about 13-fold in a rate at 280 °C), and by far more with bulky ligands, so it's shifted to match a like calculated state where there is one. For a bulky precursor that is bonded or reacting on an insulator's layer, that shift instead comes from fits of ours to how tightly its structure is held, made on about 4,000 calculated states. With each face left out in turn, they miss those states' thermal part by 5% on average (about threefold in a rate at 250 °C). They're less sure in the most crowded states, and at a top that is no saddle. On a conductor's layer the same fits are used, and are less sure, since they were made on insulators. They're corrected there by half of their mean miss on the clean face, for that precursor or else for others. Every site is taken to cover 0.2 nm², to match the calculated one, to ignore its neighbours and to trap each molecule that strikes it while it's empty. Desorption follows from that by detailed balance. “At once” marks a constant over kT/h, about 10¹³ s⁻¹, where this theory fails and no spread is given. A reaction's rate is how fast an unreacted site is converted for good, if that were its only reaction. A product can fall back until its by-product leaves, or until a further step uses it up, which is assumed to take a second. Only the time that a site spends unreacted is counted, so a rate can exceed that step's. A layer's group that leaves as a molecule counts as lost only once it's in the gas. An H atom that splits off an arriving molecule on a metal is assumed not to return. The rate includes the wait for a molecule, so it can't exceed the collisions, and methods that all reach that limit may still differ on the barrier. Tunnelling, other conformers and a weakly bound molecule's free gliding are left out, so the spread isn't the whole error. These are single steps on an ideal face, and not rates of growth.", "celsius": [150, 250, 350], "pressures_Pa": {"precursor": 10, "inhibitor": 100, "co-reactant": 100}}, "surfaces": {"Ru(0001)": {"is": "bare Ru(0001)", "work_function_eV": {"r²SCAN+rVV10": 5.15}}, "SiO₂": {"is": "amorphous SiO₂ with 4.1 OH per nm²", "note": "This is one patch of 1.5 nm² of one glass, whose sites differ from each other and from other patches'. It has strained small rings, and hollows about 5 Å deep.", "slab's_band_edges_from_the_vacuum_eV": {"r²SCAN+rVV10": {"highest_filled": -8.15, "lowest_empty": -1.93}, "HSE06-D3(BJ)": {"highest_filled": -9.09, "lowest_empty": -1.75}}}}, "precursor_on_the_clean_surfaces": {"Ru(0001)": {"cell": "1.01 nm², 64 atoms before the gas, 3×3 k-points and 510 eV", "doubts": ["Some of these results are doubtful; see the notes after them."], "whole_molecule": {"shortest_distances_Å": {"its Ru to the face's Ru": 2.6, "its C to the face's Ru": 2.1}, "its_most_stretched_bond": "Ru–C, by 100%", "bader_charge_of_the_bound_molecule_e": -0.73, "binding_energy_eV": {"r²SCAN+rVV10": -3.23, "rev-vdW-DF2": -2.71, "optB88-vdW": -2.52, "spread": "0.71 eV (22%)"}, "vibrations": "calculated", "desorption": {"log10_prefactor_per_second_at_250_C": 19.5, "log10_rate_constant_per_second": {"r²SCAN+rVV10": [-21.1, -13.4, -8.1], "rev-vdW-DF2": [-14.9, -8.3, -3.9], "optB88-vdW": [-12.7, -6.5, -2.3], "spread": [8.4, 6.9, 5.8]}}}, "fastest_reaction_by_r²SCAN+rVV10_at_250_C": {"equation": "Ru(EtCp)(dmpd) → C₁₄H₁₉Ru* + H*, by C–H scission", "doubts": ["Its top is the highest structure on the lowest way through all that DFT's search calculated, and may be no true saddle.", "Some of these results are doubtful; see the notes after them."], "sort": "scission of one of its C–H bonds", "lengths_at_its_top_Å": {"C–H, parting": 1.54}, "bader_charge_of_the_gas's_atoms_at_its_end_e": -1.09, "reaction_energy_eV": {"r²SCAN+rVV10": -3.53, "rev-vdW-DF2": -2.98, "optB88-vdW": -2.74, "spread": "0.79 eV (22%)"}, "vibrations": "calculated", "log10_prefactor_per_second_at_250_C": 13.0, "notes_on_the_results": {"doubts": ["An approximate top stands in for its transition state, so its rate is rough."]}}, "notes_on_the_results": {"doubts": ["The bound molecule comes within 2.5 Å of its periodic image, so its energy includes that contact.", "The bound molecule has a bond far longer than in the gas (Ru–C, by 100%), so it's only loosely called whole. Its binding, and the barriers that count from it, are those of a molecule that has already opened or partly come apart."]}}}, "inhibitor_on_the_clean_surfaces": {"Ru(0001)": {"cell": "1.01 nm², 64 atoms before the gas, 3×3 k-points and 540 eV", "whole_molecule": {"shortest_distances_Å": {"its O to the face's Ru": 2.15}, "its_most_stretched_bond": "O–H, by 4%", "bader_charge_of_the_bound_molecule_e": -0.04, "binding_energy_eV": {"r²SCAN+rVV10": -1.11, "rev-vdW-DF2": -0.92, "optB88-vdW": -0.95, "spread": "0.19 eV (17%)"}, "vibrations": "calculated", "desorption": {"log10_prefactor_per_second_at_250_C": 16.7, "log10_rate_constant_per_second": {"r²SCAN+rVV10": [4.2, 6.6, 8.2], "rev-vdW-DF2": [6.4, 8.4, 9.7], "optB88-vdW": [6.1, 8.1, 9.5], "spread": [2.2, 1.8, 1.5]}}}, "fastest_reaction_by_r²SCAN+rVV10_at_250_C": {"equation": "AcOH → OAc* + H*, by O–H scission", "doubts": ["Some of these results are doubtful; see the notes after them."], "sort": "scission of its O–H bond", "lengths_at_its_top_Å": {"O–H, parting": 1.25}, "bader_charge_of_the_gas's_atoms_at_its_end_e": -0.89, "reaction_energy_eV": {"r²SCAN+rVV10": -2.26, "rev-vdW-DF2": -1.93, "optB88-vdW": -1.94, "spread": "0.33 eV (15%)"}, "vibrations": "calculated and estimated", "log10_prefactor_per_second_at_250_C": 12.8, "notes_on_the_results": {"doubts": ["Its reaction energy is that of a lower form of the product, to which no way was calculated."]}}, "other_reactions": [{"equation": "AcOH → C₂H₃O₂* + H*, by C–H scission", "doubts": ["Some of these results are doubtful; see the notes after them."], "r²SCAN+rVV10": {"reaction_energy_eV": -1.68}, "notes_on_the_results": {"doubts": ["Its reaction energy is that of a lower form of the product, to which no way was calculated."]}}]}, "SiO₂": {"whole_molecule": {"shortest_distances_Å": {"its O to the face's H": 1.74, "its H to the face's O": 1.82}, "bader_charge_of_the_bound_molecule_e": 0.03, "binding_energy_eV": {"r²SCAN+rVV10": -1.1, "rev-vdW-DF2": -1.05, "optB88-vdW": -1.18, "HSE06-D3(BJ)": -1.12, "ωB97M-V": -1.06, "spread": "0.13 eV (12%)"}, "vibrations": "calculated", "desorption": {"log10_prefactor_per_second_at_250_C": 17.8, "log10_rate_constant_per_second": {"r²SCAN+rVV10": [5.9, 8.2, 9.7], "rev-vdW-DF2": [6.5, 8.7, 10.1], "optB88-vdW": [4.9, 7.4, 9.0], "HSE06-D3(BJ)": [5.7, 8.0, 9.6], "ωB97M-V": [6.4, 8.6, 10.0], "spread": [1.6, 1.3, 1.1]}}}, "fastest_reaction_by_r²SCAN+rVV10_at_250_C": {"equation": "OH* + AcOH → OAc* + H₂O", "sort": "condensation of its O–H with the face's O–H group", "lengths_at_its_top_Å": {"O–H, parting": 1.17, "Si–O, parting": 1.78, "H–O, forming": 1.22, "Si–O, forming": 1.84}, "reaction_energy_with_the_by_product_in_the_gas_eV": {"r²SCAN+rVV10": 0.02, "rev-vdW-DF2": 0.08, "optB88-vdW": -0.01, "HSE06-D3(BJ)": 0.03, "ωB97M-V": -0.02, "spread": "0.10 eV"}, "the_same_with_the_product_settled_to_a_lower_form_which_the_rates_do_not_use_eV": {"r²SCAN+rVV10": -0.14, "rev-vdW-DF2": -0.14, "optB88-vdW": -0.2, "HSE06-D3(BJ)": -0.17, "ωB97M-V": -0.16, "spread": "0.06 eV (43%)"}, "desorption_barrier_of_the_by_product_eV": {"r²SCAN+rVV10": 0.55, "rev-vdW-DF2": 0.53, "optB88-vdW": 0.59, "HSE06-D3(BJ)": 0.54, "ωB97M-V": 0.48, "spread": "0.11 eV (20%)"}, "vibrations": "calculated", "log10_prefactor_per_second_at_250_C": 12.2}, "other_reactions": [{"equation": "AcOH → OAc* + H*, by O–H scission, opening one of the face's Si–O bonds", "doubts": ["Its top is the highest structure on the lowest way through all that DFT's search calculated, and may be no true saddle.", "Some of these results are doubtful; see the notes after them."], "r²SCAN+rVV10": {"reaction_energy_eV": -0.92}, "notes_on_the_results": {"doubts": ["At 250 °C its product mostly falls back.", "Its top has no imaginary vibration among the atoms that were moved, so it's very flat, or needs more of the face to move."]}}]}}, "inhibitor_layers": {"Ru(0001)": {"form": "a layer of C₂H₃O₂ from AcOH, held by O–Ru bonds (AcOH → C₂H₃O₂* + ½ H₂)", "molecules_in_the_cell": 12, "molecules_per_nm2": 7.6, "height_Å": 4.6, "bonds_to_the_face": {"O–Ru": {"for_each_molecule": 2.0, "mean_Å": 2.08}}, "share_of_the_face_hidden_from_above": 0.99, "widest_opening_from_above_Å": 0.4, "widest_opening_with_one_missing_Å": 2.1, "energy_of_adding_the_first_eV": {"r²SCAN+rVV10": -1.55, "rev-vdW-DF2": -1.35, "optB88-vdW": -1.44, "spread": "0.20 eV (13%)"}, "loss_by_heat": {"equation": "C₂H₃O₂* → C₂H₃O* + O*", "doubts": ["An acid's layer on a metal may also decompose by C–H scission, which wasn't searched, and so may go far sooner than this.", "Some of these results are doubtful; see the notes after them."], "reaction_energy_eV": {"r²SCAN+rVV10": 2.07, "rev-vdW-DF2": 2.01, "optB88-vdW": 2.04, "spread": "0.06 eV (3%)"}, "vibrations": "calculated and estimated", "log10_rate_of_crossing_its_top_per_molecule_per_second": {"r²SCAN+rVV10": [-19.1, -12.9, -8.7], "rev-vdW-DF2": [-18.3, -12.3, -8.2], "optB88-vdW": [-19.3, -13.0, -8.8], "spread": [1.0, 0.7, 0.6]}, "notes_on_the_results": {"doubts": ["By r²SCAN+rVV10 at 250 °C its product mostly falls back, so its rate of crossing is an upper limit on its decomposing by this path.", "In C₂H₃O₂* → C₂H₃O* + O* nothing was followed to the gas. Its products lie where the path ended, which may be far above their lowest places. So the molecule may decompose nearly as fast as it crosses that top."]}}, "loss_by_H₂": {"equation": "C₂H₃O₂* + H₂ → AcOH + H*", "doubts": ["Some of these results are doubtful; see the notes after them."], "reaction_energy_with_the_by_product_in_the_gas_eV": {"r²SCAN+rVV10": 1.78, "rev-vdW-DF2": 1.55, "optB88-vdW": 1.76, "spread": "0.23 eV (13%)"}, "vibrations": "calculated", "notes_on_the_results": {"doubts": ["This is of H₂'s binding. The face has rearranged under the bound molecule, in that 1 of its Ru–O bonds parted. The binding includes that, and no barrier to it was searched for."]}}}, "SiO₂": {"form": "a layer of C₂H₃O₂ from AcOH, held by O–Si bonds, in place of some of the face's OH (AcOH + OH* → C₂H₃O₂* + H₂O)", "molecules_in_the_cell": 5, "molecules_per_nm2": 3.4, "height_Å": 2.2, "bonds_to_the_face": {"O–Si": {"for_each_molecule": 1.0, "mean_Å": 1.65}}, "hydrogen_bonds": {"the face's O–H to its O": {"for_each_molecule": 0.2, "mean_Å": 1.73}}, "share_of_the_face_hidden_from_above": 0.6, "widest_opening_from_above_Å": 4.5, "widest_opening_with_one_missing_Å": 7.0, "face's_protons_left_in_the_cell": {"O–H": 1}, "energy_of_adding_the_first_eV": {"r²SCAN+rVV10": -0.14, "rev-vdW-DF2": -0.14, "optB88-vdW": -0.2, "HSE06-D3(BJ)": -0.17, "ωB97M-V": -0.16, "spread": "0.06 eV (43%)"}, "loss_by_heat": {"equation": "C₂H₃O₂* + H* → AcOH", "doubts": ["Some of these results are doubtful; see the notes after them."], "reaction_energy_with_the_by_product_in_the_gas_eV": {"r²SCAN+rVV10": 1.58, "rev-vdW-DF2": 1.35, "optB88-vdW": 1.54, "HSE06-D3(BJ)": 1.57, "ωB97M-V": 1.6, "spread": "0.25 eV (16%)"}, "vibrations": "calculated", "log10_rate_per_molecule_per_second": {"r²SCAN+rVV10": [0.2, 3.3, 5.2], "rev-vdW-DF2": [2.6, 4.8, 6.3], "optB88-vdW": [0.8, 3.9, 5.8], "HSE06-D3(BJ)": [0.0, 2.8, 4.6], "ωB97M-V": [0.0, 3.3, 5.2], "spread": [2.6, 2.0, 1.7]}, "notes_on_the_results": {"doubts": ["The step C₂H₃O₂* + H* → AcOH uses up a cell's 1 remaining acidic H, so by itself it can take at most 1 of its 5 molecules, and only thins the layer.", "The layer is crowded, in that its weakest molecule gains 0.3 eV less than a lone one in r²SCAN+rVV10. Any one molecule's loss can relieve that, so a fast loss may only thin the layer."]}}, "loss_by_H₂": {"equation": "C₂H₃O₂* + H₂ → AcOH + H*", "doubts": ["Some of these results are doubtful; see the notes after them."], "reaction_energy_with_the_by_product_in_the_gas_eV": {"r²SCAN+rVV10": 1.15, "rev-vdW-DF2": 1.04, "optB88-vdW": 1.22, "HSE06-D3(BJ)": 1.04, "ωB97M-V": 1.14, "spread": "0.18 eV (16%)"}, "vibrations": "calculated", "notes_on_the_results": {"doubts": ["The layer is crowded, in that its weakest molecule gains 0.3 eV less than a lone one in r²SCAN+rVV10. Any one molecule's loss can relieve that, so a fast loss may only thin the layer."]}}}}, "precursor_on_a_full_layer": {"Ru(0001)": {"cell": "1.57 nm², with 184 atoms in the slab and its layer, 2×2 k-points and a cutoff of 540 eV", "whole_molecule": {"shortest_distances_Å": {"its H to an inhibitor's H": 2.08}, "height_of_its_Ru_above_the_undisturbed_layer's_highest_heavy_atom_Å": 3.7, "bader_charge_of_the_bound_molecule_e": 0.01, "binding_energy_eV": {"r²SCAN+rVV10": -0.52, "rev-vdW-DF2": -0.41, "optB88-vdW": -0.64, "spread": "0.23 eV (44%)"}, "vibrations": "estimated", "desorption": {"log10_rate_constant_per_second": {"r²SCAN+rVV10": ["at once", "at once", "at once"], "rev-vdW-DF2": ["at once", "at once", "at once"], "optB88-vdW": [12.6, "at once", "at once"]}}}}, "SiO₂": {"note": "These take the layer as given, though r²SCAN+rVV10 doesn't show it to stay at 150 or 250 or 350 °C.", "doubts": ["Some of these results are doubtful; see the notes after them."], "not_searched": ["The clean face's reaction O–H* + Ru(EtCp)(dmpd) → O–Ru(dmpd)* + EtCpH wasn't searched here."], "whole_molecule": {"shortest_distances_Å": {"its H to an inhibitor's O": 2.45}, "height_of_its_Ru_above_the_undisturbed_layer's_highest_heavy_atom_Å": 0.9, "bader_charge_of_the_bound_molecule_e": 0.01, "binding_energy_eV": {"r²SCAN+rVV10": -0.74, "rev-vdW-DF2": -0.67, "optB88-vdW": -1.05, "HSE06-D3(BJ)": -0.8, "ωB97M-V": -0.87, "spread": "0.38 eV (51%)"}, "vibrations": "estimated", "desorption": {"log10_prefactor_per_second_at_250_C": 18.9, "log10_rate_constant_per_second": {"r²SCAN+rVV10": [11.4, 12.8, "at once"], "rev-vdW-DF2": [12.3, "at once", "at once"], "optB88-vdW": [7.7, 9.9, 11.3], "HSE06-D3(BJ)": [10.7, 12.3, "at once"], "ωB97M-V": [9.9, 11.6, 12.8], "spread": [4.6, null, null]}}}, "notes_on_the_results": {"doubts": ["The bound precursor comes within 2.4 Å of its periodic image, so its energy includes that contact."]}}}, "precursor_on_a_layer_with_one_molecule_missing": {"Ru(0001)": {"cell": "1.57 nm², with 177 atoms in the slab and its layer, 2×2 k-points and a cutoff of 540 eV", "whole_molecule": {"shortest_distances_Å": {"its C to an inhibitor's H": 2.48}, "height_of_its_Ru_above_the_undisturbed_layer's_highest_heavy_atom_Å": 3.2, "bader_charge_of_the_bound_molecule_e": 0.02, "binding_energy_eV": {"r²SCAN+rVV10": -0.58, "rev-vdW-DF2": -0.46, "optB88-vdW": -0.72, "spread": "0.26 eV (45%)"}, "vibrations": "estimated", "desorption": {"log10_rate_constant_per_second": {"r²SCAN+rVV10": ["at once", "at once", "at once"], "rev-vdW-DF2": ["at once", "at once", "at once"], "optB88-vdW": [11.7, "at once", "at once"]}}}, "fastest_reaction_by_r²SCAN+rVV10_at_250_C": {"equation": "Ru(EtCp)(dmpd) → C₁₄H₁₉Ru* + H*, by C–H scission", "doubts": ["Some of these results are doubtful; see the notes after them."], "sort": "scission of one of its C–H bonds", "lengths_at_its_top_Å": {"C–H, parting": 1.95}, "reaction_energy_eV": {"r²SCAN+rVV10": 0.44, "rev-vdW-DF2": 0.72, "optB88-vdW": 0.46, "spread": "0.28 eV (64%)"}, "vibrations": "estimated", "log10_prefactor_per_second_at_250_C": 12.6, "notes_on_the_results": {"doubts": ["By r²SCAN+rVV10 at 250 °C its H could return within a second, so its rate holds only if that H is carried off.", "Its product has a RuC₁₄H₁₉ with no bond to the face or the layer. Whether that would stay wasn't calculated."]}}}, "SiO₂": {"note": "These take the layer as given, though r²SCAN+rVV10 doesn't show it to stay at 150 or 250 or 350 °C.", "not_searched": ["The clean face's reaction O–H* + Ru(EtCp)(dmpd) → O–Ru(dmpd)* + EtCpH wasn't searched here."], "whole_molecule": {"shortest_distances_Å": {"its Ru to an inhibitor's H": 2.94}, "height_of_its_Ru_above_the_undisturbed_layer's_highest_heavy_atom_Å": 0.3, "bader_charge_of_the_bound_molecule_e": 0.03, "binding_energy_eV": {"r²SCAN+rVV10": -0.77, "rev-vdW-DF2": -0.71, "optB88-vdW": -1.06, "HSE06-D3(BJ)": -0.86, "ωB97M-V": -0.89, "spread": "0.35 eV (45%)"}, "vibrations": "estimated", "desorption": {"log10_prefactor_per_second_at_250_C": 18.9, "log10_rate_constant_per_second": {"r²SCAN+rVV10": [11.1, 12.6, "at once"], "rev-vdW-DF2": [11.8, "at once", "at once"], "optB88-vdW": [7.6, 9.8, 11.2], "HSE06-D3(BJ)": [10.0, 11.7, 12.8], "ωB97M-V": [9.7, 11.4, 12.6], "spread": [4.2, null, null]}}}, "fastest_reaction_by_r²SCAN+rVV10_at_250_C": {"equation": "O–H* + Ru(EtCp)(dmpd) → O–Ru(EtCp)* + Hdmpd", "sort": "exchange of its dmpd with the face's O–H", "lengths_at_its_top_Å": {"O–H, parting": 1.09, "H–C, forming": 1.57, "Ru–O, forming": 2.25}, "reaction_energy_with_the_by_product_in_the_gas_eV": {"r²SCAN+rVV10": 1.13, "rev-vdW-DF2": 1.09, "optB88-vdW": 0.74, "HSE06-D3(BJ)": 1.03, "ωB97M-V": 1.04, "spread": "0.39 eV (35%)"}, "desorption_barrier_of_the_by_product_eV": {"r²SCAN+rVV10": 1.5, "rev-vdW-DF2": 1.36, "optB88-vdW": 1.51, "HSE06-D3(BJ)": 1.29, "ωB97M-V": 1.42, "spread": "0.22 eV (15%)"}, "vibrations": "calculated and estimated", "log10_prefactor_per_second_at_250_C": 13.6}}}, "comparison": {"about": "These are calculated steps on ideal slabs, and no forecast of whether or where a film grows, even where the methods agree. A rule that we built on such steps called 22 of 50 published cases of selective deposition rightly (44%), where always saying “no selectivity” gets 25. What follows comes from the same states as the rates above. The precursor's uptake is how often an empty site gains it for at least a second. Where the bound molecule stays that long, every collision is assumed to count, less any that a calculated saddle before that state turns back. Otherwise it's the collisions times the chance of its likeliest reaction that leaves its central atom there. It has a range where a product can fall back or carry that atom off, or where the whole molecule, if it ignored its neighbours, would fill most sites but leaves within a second, as the further step that uses that state up takes a second or no time. Where r²SCAN+rVV10 has a by-product leave within that second, its calculated exit is the further step, and gives no range. By our own criterion the inhibitor stays where a lone molecule takes the layer's form within 100 s at 100 Pa, and then can't return to the gas within a second. A form that loses an H to a metal, or an acidic one to a bare metallic nitride's N or a metal's adsorbed O (whose hop to the metal is assumed), stays instead unless it's over 0.2 eV uphill in free energy, with that H adsorbed or gone as H₂ at 0.1 Pa, and always where we lack the H's energy. The layer is then taken to be complete, unless heat removes one of its molecules, or takes one over the top of a scission on a metal (other than a β hydrogen's), within a second, which may only thin it, and the precursor then has no rate. Nor has it where a form that wouldn't last crosses such a top, or loses one of two fragments other than H, sooner than it returns to the gas. Otherwise, where no form stays the surface is taken to be clean, though a few molecules may still break there, and where only another form does, whose layer wasn't calculated, the precursor has no rate. A layer is full by our own cut-off on what a further molecule gains, and a missing molecule's site is as it was before the inhibitor came. Further bonds, cross-links and reactions of a molecule's leftover ligands are left out, and only a few sorts of loss were searched. A form that has given off a by-product is assumed not to return, though on a hydroxylated oxide it might, by taking a neighbouring OH's proton.", "the_inhibitor's_fate": {"Ru(0001)": {"note": "These leave out a possible way of decomposing, which wasn't searched.", "r²SCAN+rVV10": ["stays", "stays", "stays"], "rev-vdW-DF2": ["stays", "stays", "stays"], "optB88-vdW": ["stays", "stays", "stays"]}, "SiO₂": {"r²SCAN+rVV10": ["is thinned by heat", "is thinned by heat", "is thinned by heat"], "rev-vdW-DF2": ["is thinned by heat", "is thinned by heat", "is thinned by heat"], "optB88-vdW": ["is thinned by heat", "is thinned by heat", "is thinned by heat"], "HSE06-D3(BJ)": ["stays", "is thinned by heat", "is thinned by heat"], "ωB97M-V": ["is thinned by heat", "is thinned by heat", "is thinned by heat"]}}, "log10_of_the_precursor's_uptake_on_Ru(0001)_over_that_on_SiO₂": {"without the inhibitor": {"r²SCAN+rVV10": ["0.0 to 7.8", 7.1, 5.8], "rev-vdW-DF2": ["0.1 to 9.6", 8.1, 6.6], "optB88-vdW": ["0.0 to 4.3", 4.3, 3.4], "spread": [5.3, 3.8, 3.2]}}, "at_250_C": {"the inhibitor": "By r²SCAN+rVV10, on Ru(0001) the inhibitor stays, and on SiO₂ it is thinned by heat. On Ru(0001) the layer may decompose far sooner than calculated, by a scission that wasn't searched. On SiO₂ heat removes a better-held molecule of the layer in about 10^-3 s (C₂H₃O₂* + H* → AcOH, +1.6 eV), but that uses up the acidic H, and so only thins it. What that leaves can differ from the calculated gap. The film's own surface is like Ru(0001), so in this model further doses of the inhibitor would fare on the film as they do there.", "without the inhibitor": "By r²SCAN+rVV10, on Ru(0001) the precursor binds by 3.2 eV and stays, and is assumed to be taken up at every collision, which is an upper limit, as any barrier on its way in is left out. On Ru(0001) its bound state already has a bond far longer than in the gas, and so is partly reacted. On SiO₂ the precursor is taken up by reacting (O–H* + Ru(EtCp)(dmpd) → O–Ru(EtCp)* + Hdmpd), at very roughly 10^-3 s⁻¹. On SiO₂ the top is approximate, so the rate is rough. Its calculated uptake is at least tenfold faster on Ru(0001) by all 3 methods."}}}